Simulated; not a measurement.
{"material": "amorphous Sb₂₄Se₂₈Te₂₈S₂₀", "nominal_atomic_percent": {"S": 20.0, "Sb": 24.0, "Se": 28.0, "Te": 28.0}, "how_its_cells_were_made": "A learned potential (a NEP) cooled 6 melts of about 100 atoms (starting temperature 1200 K) at 0.7 K/ps, under 0.3 GPa, and another, PET-MAD, annealed them. VASP, in r²SCAN+rVV10 without spin, then relaxed each glass's atoms and volume at 0 K. The melts were cooled under a load, which was chosen to bring six trial glasses near their measured densities. So fast a quench leaves more disorder than a real glass has, and the composition may really crystallise or unmix.", "cell": "Number 5 of 6. One cell's values scatter about the glass's.", "atoms_in_the_cell": {"S": 20, "Sb": 24, "Se": 28, "Te": 28}, "structure": {"method": "A learned potential's quench, last relaxed in r²SCAN+rVV10 by our DFT code.", "cubic_cell_side_angstrom": 14.614, "positions_angstrom": {"S": [[9.95, 6.96, 14.44], [4.51, 1.46, 0.49], [7.48, 0.4, 13.2], [10.55, 13.95, 0.13], [7.21, 10.33, 4.04], [0.62, 3.98, 6.54], [5.85, 1.31, 7.4], [8.8, 1.91, 5.48], [11.69, 8.03, 9.15], [7.72, 13.52, 10.02], [4.04, 10.35, 0.47], [5.7, 3.69, 11.96], [1.25, 6.86, 8.67], [6.62, 12.69, 1.45], [5.64, 3.24, 3.83], [7.08, 4.64, 8.87], [4.4, 6.2, 7.33], [11.5, 10.81, 7.06], [13.79, 0.82, 1.93], [8.89, 10.16, 9.63]], "Sb": [[7.27, 10.29, 1.56], [14.04, 10.04, 6.76], [6.94, 0.27, 5.46], [8.52, 7.77, 9.26], [8.05, 3.25, 3.56], [6.81, 2.37, 14.52], [3.48, 11.23, 2.74], [0.79, 4.45, 8.93], [4.32, 1.23, 2.93], [0.11, 12.92, 2.85], [2.81, 3.03, 5.9], [4.89, 5.45, 9.72], [3.59, 2.56, 11.78], [10.93, 7.36, 11.54], [5.07, 12.44, 14.16], [7.05, 1.18, 10.9], [14.48, 8.03, 10.47], [6.6, 5.5, 6.61], [13.03, 14.28, 14.29], [3.92, 14.39, 7.8], [12.29, 13.61, 6.39], [9.85, 4.65, 0.66], [11.4, 10.48, 9.53], [11.76, 0.9, 3.33]], "Se": [[0.59, 2.65, 13.59], [3.22, 3.22, 9.16], [13.09, 1.36, 5.47], [6.03, 8.21, 10.14], [9.93, 10.58, 1.4], [8.26, 1.32, 1.86], [1.08, 10.3, 2.99], [8.96, 3.98, 12.7], [0.08, 12.52, 6.44], [2.2, 2.79, 3.32], [12.67, 9.02, 4.0], [4.55, 12.6, 5.98], [12.75, 0.98, 8.95], [11.67, 12.94, 3.91], [7.73, 7.9, 6.8], [12.27, 9.26, 12.51], [6.91, 11.06, 12.78], [2.53, 13.56, 1.84], [8.91, 11.84, 4.38], [2.09, 11.71, 11.83], [12.87, 12.77, 11.89], [2.28, 9.77, 6.01], [4.62, 0.27, 11.05], [12.64, 5.32, 11.25], [0.04, 10.37, 9.3], [13.78, 12.02, 0.63], [2.16, 0.53, 6.03], [12.05, 3.37, 0.01]], "Te": [[6.39, 8.56, 12.68], [1.51, 0.32, 13.68], [13.67, 7.34, 14.38], [2.38, 8.46, 12.09], [10.06, 13.6, 10.7], [3.54, 9.43, 8.15], [8.48, 12.82, 6.75], [10.24, 5.87, 5.29], [3.14, 5.56, 0.49], [5.92, 11.03, 7.42], [10.94, 2.4, 12.48], [0.48, 13.95, 11.12], [6.83, 7.03, 2.77], [10.62, 2.35, 9.04], [1.2, 9.03, 14.6], [3.38, 5.71, 3.66], [2.24, 5.65, 12.42], [6.09, 5.91, 0.35], [10.15, 12.22, 13.15], [11.71, 4.86, 8.87], [11.81, 5.18, 3.16], [3.86, 11.62, 10.0], [10.44, 8.68, 5.02], [4.64, 8.27, 4.0], [10.84, 8.18, 1.9], [0.19, 5.21, 1.36], [13.87, 2.04, 11.2], [0.74, 6.43, 3.77]]}}, "density": {"method": "The volume that VASP's r²SCAN+rVV10 gave after the learned potential's quench.", "known_error": "It was about 4% under the measured density in 32 chalcogenide glasses and films.", "g_per_cm3": 4.97}, "thermal_conductivity": {"method": "Calculated by the harmonic theory of Allen and Feldman, in r²SCAN+rVV10 without spin, by our plane-wave PAW DFT code. That relaxed the cell's atoms again at its volume, to 0.003 eV/Å, and found its force constants by perturbation theory, at 300 eV and Γ. They were interpolated to 4×4×4 wavevectors. The long-ranged forces of the Born charges are left out in this cell, where the filled and empty levels at that k-point, which may be a defect's, lie within 0.5 eV, and the levels there are smeared by 0.05 eV. A mode's diffusivity sums its couplings to the others by the heat flux, and we gave that sum's delta function a Gaussian's standard deviation of 0.34 meV, which is four spacings of the lower half of the modes. The modes have Bose–Einstein statistics, and the structure is frozen at every temperature. Anharmonicity, the long free paths of sound waves, any electrons' heat and a film's interfaces are left out.", "known_error": "It usually reads low, and it failed its check on changes. For about 35 chalcogenide glasses and films at room temperature, it gave a median of about 0.75 of the measured value, and 0.6 to 1.15 for eight in ten. Most bulk selenides read about 0.7, as did Ge₂Sb₂Te₅, the best-measured film, while one laboratory's films and two Te-rich glasses mostly read high. It followed the changes among bulk Ge–Ga–Se glasses, but among like tellurides it did worse than assuming none. Other temperatures are unchecked, and many such glasses soften or crystallise below 600 K.", "cautions": ["Some of these results are doubtful; see the notes after them."], "at_300_k_w_per_m_k": 0.147, "along_x_y_and_z_at_300_k_w_per_m_k": [0.151, 0.139, 0.151], "by_temperature_w_per_m_k": {"100 K": 0.137, "150 K": 0.143, "200 K": 0.145, "250 K": 0.146, "300 K": 0.147, "400 K": 0.147, "500 K": 0.148, "600 K": 0.148}, "notes_on_the_results": {"cautions": ["In this cell, some interpolated modes away from Γ are imaginary, and are left out."]}}, "run_times": ["r²SCAN+rVV10 relaxation, perturbation theory and Allen–Feldman sums in our DFT code (100 atoms): 1,554 s on 16 vCPUs (AMD EPYC)."]}